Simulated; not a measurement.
{"material": "amorphous Ta₃₆Bi₁₄Te₅₀ oxide", "nominal_atomic_percent": {"Bi": 4.5, "O": 67.85, "Ta": 11.58, "Te": 16.08}, "how_its_cells_were_made": "The learned potential PET-MAD-S 1.6 cooled 6 melts of about 100 atoms (starting temperature 3700 to 4200 K) at 80 to 92 K/ps, with its pressure corrected to DFT's, to 45% of their starting temperature, and then to 300 K in a few ps. VASP, in r²SCAN+rVV10 without spin, then relaxed each glass's atoms and volume at 0 K. Springs kept the hot anions from pairing. So fast a quench leaves more disorder than a real glass has, and the composition may really crystallise or unmix.", "cell": "Number 5 of 6. One cell's values scatter about the glass's.", "atoms_in_the_cell": {"Bi": 4, "O": 68, "Ta": 12, "Te": 16}, "structure": {"method": "A learned potential's quench, last relaxed in r²SCAN+rVV10 by our DFT code.", "cubic_cell_side_angstrom": 11.497, "positions_angstrom": {"Bi": [[1.34, 5.34, 0.7], [6.72, 0.74, 0.69], [0.58, 9.28, 4.77], [10.02, 5.53, 3.62]], "O": [[4.81, 0.24, 4.09], [5.83, 4.45, 11.23], [3.5, 7.66, 7.94], [9.32, 3.71, 7.42], [9.64, 9.16, 0.24], [0.24, 1.21, 0.62], [8.09, 4.07, 9.64], [5.71, 9.09, 8.49], [4.65, 3.12, 3.1], [9.69, 4.91, 11.28], [4.78, 5.22, 5.35], [11.2, 8.75, 6.84], [0.42, 4.03, 10.16], [6.76, 6.73, 3.82], [10.93, 3.8, 5.21], [2.09, 6.62, 10.46], [7.07, 4.08, 4.25], [4.54, 1.83, 0.62], [4.42, 5.35, 8.15], [10.83, 7.07, 4.96], [6.77, 2.14, 10.5], [0.74, 8.95, 9.16], [5.2, 2.45, 5.69], [3.63, 0.52, 9.89], [0.56, 4.94, 3.13], [0.8, 1.74, 5.55], [2.37, 6.95, 1.71], [9.0, 1.66, 5.44], [3.56, 10.81, 7.59], [1.66, 1.75, 8.49], [6.22, 0.29, 8.66], [5.05, 2.74, 8.37], [10.25, 6.07, 8.96], [2.0, 1.21, 2.97], [2.71, 3.62, 6.82], [9.42, 9.23, 9.02], [8.45, 11.35, 10.77], [10.43, 11.28, 4.1], [6.97, 11.12, 5.76], [7.7, 8.44, 2.01], [10.08, 2.21, 9.63], [10.21, 7.2, 2.06], [8.94, 2.42, 0.41], [10.95, 11.31, 9.82], [0.18, 3.94, 7.74], [6.69, 2.96, 1.51], [5.67, 10.36, 2.03], [9.0, 9.09, 5.14], [0.92, 11.12, 7.29], [6.63, 4.4, 6.94], [2.96, 4.02, 0.75], [7.78, 10.98, 3.46], [0.93, 10.41, 2.64], [4.97, 5.55, 2.01], [8.63, 6.04, 5.54], [9.71, 11.02, 7.01], [8.3, 7.26, 10.51], [2.35, 8.22, 4.24], [6.2, 7.13, 6.71], [2.9, 11.2, 0.9], [5.78, 7.87, 0.41], [5.55, 10.52, 11.02], [7.65, 5.53, 1.31], [9.79, 0.07, 1.52], [11.24, 2.36, 3.08], [3.52, 9.25, 10.15], [2.21, 10.86, 5.05], [4.68, 7.97, 2.81]], "Ta": [[6.74, 5.58, 5.5], [6.45, 6.81, 2.0], [4.82, 3.8, 1.22], [7.72, 3.95, 0.05], [4.58, 4.01, 6.81], [10.09, 4.06, 9.17], [11.01, 10.26, 8.28], [11.34, 0.54, 2.49], [8.85, 11.22, 5.3], [10.1, 1.0, 11.15], [4.78, 10.64, 9.04], [2.35, 8.06, 9.38]], "Te": [[6.8, 2.15, 8.61], [2.86, 1.27, 11.39], [2.86, 11.04, 3.15], [6.11, 10.3, 4.13], [9.57, 7.68, 6.32], [10.07, 6.71, 10.73], [2.37, 0.7, 6.75], [9.47, 8.94, 2.17], [1.81, 3.63, 8.7], [6.12, 2.43, 4.06], [1.04, 3.23, 4.19], [5.36, 7.07, 8.4], [4.6, 9.32, 0.8], [10.47, 2.4, 6.55], [8.18, 9.38, 10.42], [3.27, 6.82, 3.36]]}}, "density": {"method": "The volume that VASP's r²SCAN+rVV10 gave after the learned potential's quench.", "known_error": "It was 4% from the measured density (root mean square) in 45 oxide glasses and dense films.", "g_per_cm3": 6.71}, "thermal_conductivity": {"method": "Calculated by the harmonic theory of Allen and Feldman, in r²SCAN+rVV10 without spin, by our plane-wave PAW DFT code. That relaxed the cell's atoms again at its volume, to 0.003 eV/Å, and found its force constants by perturbation theory, at 500 eV and Γ. They were interpolated to 4×4×4 wavevectors, with the long-ranged forces of the Born charges. A mode's diffusivity sums its couplings to the others by the heat flux, and we gave that sum's delta function a Gaussian's standard deviation of 0.99 meV, which is four spacings of the lower half of the modes. The modes have Bose–Einstein statistics, and the structure is frozen at every temperature. Anharmonicity, the long free paths of sound waves, any electrons' heat and a film's interfaces are left out.", "known_error": "It usually reads low, and it failed its check on films. For about 55 bulk oxide glasses at room temperature, it gave a median 0.8 of the measured value, and 0.65 to 1.1 for eight in ten. About a quarter of those were measured as diffusivities, which we multiplied by our own heat capacities. For 19 oxide and nitride films the median was 0.8 too, but that range was 0.5 to 1.6, and it predicted the changes between one laboratory's films no better than assuming none. In–Zn and In–Ga–Zn oxides read 0.45 to 0.75, and no oxide of Hf or Zr could be checked. Other temperatures are nearly unchecked, and the cold values can be much lower still, as Si₃N₄'s was at 100 K.", "at_300_k_w_per_m_k": 0.58, "along_x_y_and_z_at_300_k_w_per_m_k": [0.537, 0.627, 0.575], "by_temperature_w_per_m_k": {"100 K": 0.303, "150 K": 0.407, "200 K": 0.484, "250 K": 0.539, "300 K": 0.58, "400 K": 0.631, "500 K": 0.661, "600 K": 0.678}}, "dielectric_response": {"method": "Perturbation theory in r²SCAN+rVV10 by our DFT code, on a shifted 2×2×2 mesh, with the ions' part from the harmonic modes at Γ. One soft mode can dominate that part in a cell.", "known_error": "These weren't themselves checked against measurements. In 356 oxide cells both constants were a median 2% above those of a method in VASP, whose static constant erred by about 25% against measured oxides. That one was 1.6 to 1.8 times too high for five of nine films with much La or Zr, and only 0.4 to 0.6 of the four highest measured constants, those of Nb₂O₅, SrTa₂O₆, LaLuO₃ and a bismuth borate.", "electronic_dielectric_constant": 4.58, "static_dielectric_constant": 27.1, "mean_born_charges_e": {"Bi": 4.54, "O": -2.43, "Ta": 6.38, "Te": 4.39}}, "run_times": ["r²SCAN+rVV10 relaxation, perturbation theory with a field and Allen–Feldman sums in our DFT code (100 atoms): 627 s on 16 vCPUs (AMD EPYC)."]}